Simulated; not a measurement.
{"formula": "Li3Zn2SbO6", "space_group": "C2/m", "property": "point defect", "of": {"defect": "Si on Sb's site"}, "method": {"name": "HSE06 supercell at one k-point, with the atoms held where r²SCAN left them after a search in PBEsol, and corrected for its size", "program": "VASP 6.6.1, with our DFT code for the band gap and the permittivities, and pydefect 0.10.1 for the correction", "known_error": "Only two deep acceptors' levels were checked, which were 0.06 and 0.13 eV deeper than measured; it binds localised holes less deeply than our study in r²SCAN, by up to 2 eV in the widest gaps."}, "notes": ["Charges from +3 to −1 were calculated, in a supercell of 96 atoms whose images lie 10.4 Å apart. There, at one mean-value k-point, away from Γ, VASP relaxed 18 defect structures with PBEsol, and then, with r²SCAN, the best at each charge that the defect held. A relaxation stops, often at its first step in the second functional, once it is predicted to gain under 4 meV more in the first or 8 meV in the second, and that gain is counted. One that runs out of steps may have up to 50 meV left. The size correction (after Kumagai and Oba) uses a static permittivity of 14 to 25 by axis.", "Each charge's spin was chosen at a k-point that splits degenerate levels, and in PBEsol unless another came close there, so a higher one may be the true one. Only the nearest neighbours are listed, so longer bonds may be left out.", "The remaining notes are on the crystal's structure and ground state.", "The gap in r²SCAN is typically 20 to 30% too narrow, by our tests."], "caution": "Some of these results are doubtful; see the notes after them.", "structure": {"cell": {"a": 5.246, "b": 9.035, "c": 5.181, "beta": 110.21}, "sites": [["Li", "2a", 0, 0, 0], ["Li", "4g", 0, 0.329, 0], ["Zn", "4h", 0, 0.1664, 0.5], ["Sb", "2d", 0, 0.5, 0.5], ["O", "4i", 0.263, 0, 0.7284], ["O", "8j", 0.235, 0.3425, 0.7356]], "relaxed_in": "r²SCAN", "starting_structure": "a calculated one from the Materials Project"}, "values": {"host_band_gap_eV": 4.55, "stable_charges": null, "transition_levels": [{"charges": "+1/0", "above_valence_band_eV": null, "below_conduction_band_eV": null}, {"charges": "0/-1", "above_valence_band_eV": 0.92, "below_conduction_band_eV": 3.63}]}, "ground_state": {"method": "r²SCAN", "program": "our DFT code", "energy_above_hull_meV_per_atom": 13, "magnetic_order": "none"}, "notes_on_the_results": {"notes": ["VASP then ran HSE06 on five of the defect's structures and on the perfect cell, with the atoms held. Those are the states that were stable in r²SCAN or might become so, and the hybrid hasn't tested any other charge. The valence-band top is the perfect cell's highest level, moved by r²SCAN's step from its k-point to the true top, and the gap of 4.5 eV is HSE06's by our DFT code. These values leave out spin–orbit coupling, which hardly changes the ground state's gap.", "The study in r²SCAN has these doubts. At a charge of +2 the last hole lies on the host, is repelled by the defect, and is bound by less than the valence-band top moves from r²SCAN to HSE06, so that charge isn't counted. At a charge of +1, but for the move of the valence-band top to HSE06's, holes are bound hardly more deeply than in the perfect crystal, if at all, and may lie on the host. So that charge isn't counted. By this method a hole also traps itself in the perfect crystal, by 0.65 eV, so no more than the rest of its depth binds it to the defect. Whether a charge more positive than 0 is stable isn't known, since that turns on an energy that this method can't give. The hybrid ran only on its structures, so a level beside a charge of +1 isn't settled here either.", "As the Fermi level rises through the gap, the defect's charge seems to go from +1 to 0, then −1. (+1/0) isn't settled, and came out 0.20 eV above the valence-band top and 4.34 eV below the conduction-band bottom. (0/−1) lies 0.92 eV above the valence-band top and 3.63 eV below the conduction-band bottom.", "Counting from the valence-band top, the study from r²SCAN's energies, in the same gap, has (+2/+1) at 0.66 eV; (+1/0) unsettled at 0.88 eV; (0/−1) at 1.44 eV. That study's energy at a charge of 0 isn't plain r²SCAN's, whose self-interaction tends to spread a carrier. The trapped hole's energy is taken from its orbital, as calculated in the same structure without that carrier. Not all of that study's levels are settled.", "At a charge of −1, it has 6 O at 1.84 Å, where Sb had 6 O at 2.00 Å. At a charge of 0, with one unpaired electron and 79% of the atoms' spin on two O, it has 6 O at 1.77 to 1.85 Å, where Sb had 6 O at 2.00 Å. At a charge of +1, with two unpaired electrons and 71% of the atoms' spin on six O, it has 6 O at 1.80 Å, where Sb had 6 O at 2.00 Å.", "With self-interaction taken out, the study in r²SCAN traps a hole 1.44 eV from the valence-band top, at a charge of 0. Methods can differ by half an eV or more on such a carrier, even on one structure.", "HSE06 often makes so wide a gap too narrow, by a few tenths of an eV or, in the widest, by over 2 eV, so levels may lie further from one edge or both than is given, and one just inside the true gap may be missed."]}, "run_times": {"this_property": ["Our DFT code, r²SCAN single point (12 atoms, 100 k-points): 9 s on 4 vCPUs (AMD EPYC).", "Our DFT code, HSE06 single point with band energies (12 atoms, 40 k-points, bands at 2 k-points): 23 s on 16 vCPUs (AMD EPYC).", "Our DFT code, r²SCAN single point with band energies (12 atoms, 180 k-points, bands at 4 k-points): 12 s on 4 vCPUs (AMD EPYC).", "Our DFT code, r²SCAN DFPT Γ-point phonons, permittivity and Born charges with their ground state (12 atoms, 100 k-points, further k-points of its own for the field's response): 21 s on 16 vCPUs (AMD EPYC).", "pydefect, finite-size charge corrections, 29 runs: 2 to 5 s each on 4 vCPUs, summing to 80 s.", "Its runs, timed or not, include those on the perfect crystal, and the semilocal search for the defect's structures."]}}